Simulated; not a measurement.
{"material": "amorphous Y₂O₃", "defect": "Lu in place of Y", "method": "These results are calculated by density functional theory, in the hybrid HSE06 unless a key names another functional. The film is modelled by 6 periodic cells, with no surface, which were chosen from 12 for a low energy and a wide gap. First the learned potential PET-MAD-S 1.6 quenched them from the melt at about 600 K/ps, with springs to keep hot anions from pairing. r²SCAN then aged each by keeping whichever of over 100 local disturbances lowered it, and r²SCAN+rVV10 relaxed it to zero stress. Plain r²SCAN then relaxed its atoms once more. Each site is a random Y atom of a cell. The film only relaxes about the defect, and isn't melted or annealed with it, so an impurity that was there during growth may be bonded otherwise. Our plane-wave PAW DFT code relaxed each charge at fixed volume and spin, first in r²SCAN (500 eV) from distorted starts and from the neighbouring charges' structures, and then in HSE06 (450 eV) from the best of those, at the k-point (¼, ¼, ¼), with Γ too for the band edges. Spin–orbit coupling and zero-point motion are left out. Charged cells have Kumagai and Oba's correction, and vertical levels that of Gake et al., both in our own code, with the film's dielectric constants from perturbation theory in r²SCAN, at Γ in one to three of its cells.", "known_error": "In our tests, mostly on vacancies, H and main-group guests in oxides and nitrides, a site's thermodynamic level in HSE06 moved by 0.05 eV in VASP at the same structures (root mean square), by 0.2 in a cell four times as large, and by 0.2 with 60% more starts, which moved a mean of six sites by 0.1. Most hardly moved, and a few by 1 eV or more. Those starts moved HSE06's vertical levels by 0.4 eV, and formation energies in both HSE06 and r²SCAN by 0.2, apart from two sites in Si₃N₄. Where we compared them, HSE06's gaps of such cells lay from about 1.5 eV under measured ones (SiO₂ and AlN) to about 1 over (Nb₂O₅), so whether a level near an edge is in a real film's gap isn't settled.", "check_against_measurements": "In HSE06, eleven vertical levels in amorphous oxides were 0.9 eV from measured absorption, photoemission and detrapping energies (root mean square), which misses our bar of 0.6, though an absorption also has the attraction that these leave out. The error in a change was 1.2 eV, against 2.1 for predicting none. HSE06's thermodynamic levels in two silicate glasses failed against redox potentials in melts: under 80% of pairs were in order, and changes were worse than predicting none. A melt compensates each charge and these cells don't, and the errors follow the defect's charge, by about 1 eV for each unit.", "definitions": "A level is the Fermi level at which two relaxed charges are equal in energy, whatever barrier lies between them. A vertical level keeps the atoms of its first charge, and has no attraction between electron and hole. Each method's edges are its own highest filled and lowest empty levels of the same cell with nothing added. They can be tail states, and they and the film's own traps can lie on the miscoordinated atoms that a fast quench leaves. U is the level at which a charge gains an electron less that at which it loses one. It is given only at sites where every carrier is on or beside the defect, and the spin on the Lu changes in both steps with no bond between anions made or broken, so its mean needn't be the difference of the mean levels. A carrier counts as spread if under about half of it lies in a sphere of 15 atoms' volume. So small a cell can't hold a shallow, hydrogen-like state. A state with no unpaired electron is spin-restricted. Each method has its own state of each charge, which is the lowest that it found, except that one with a spread carrier has to be 0.7 eV lower to count, and one with a carrier trapped elsewhere 0.5 eV. Charges that weren't tried can be lower, as the film itself can trap further carriers. A bond is any contact within 0.45 Å of the covalent radii's sum that no third atom bridges at over 80°. Formation energies have the Fermi level at the method's own valence edge, and exchange atoms with hcp Lu and hcp Y. They leave out what the glass itself gained, where undoing the defect shows a gain. If the Lu held all the change, its formal valence would be the charge plus 3. An atom's spin or share is that in its Voronoi cell.", "charges_tried": ["+1", "0", "−1"], "site": "6 of 6", "place_angstrom": [5.59, 5.66, 12.82], "bonds_of_the_Y_that_was_there_in_r2scan": "O at 2.10, O at 2.25, O at 2.30, O at 2.41, O at 2.44, O at 2.58 Å", "the_host_cells_atoms_by_number_of_bonds_in_r2scan": {"O": {"3": 6, "4": 49, "5": 8}, "Y": {"5": 8, "6": 24, "7": 10}}, "structure_before_relaxing_made_from_the_r2scan_host": {"lattice_angstrom": [[11.605, -0.215, 0.183], [-0.215, 11.305, 0.391], [0.176, 0.379, 11.772]], "positions_angstrom": {"O1": [-0.41, 0.93, 12.12], "O2": [6.47, 3.55, 2.12], "O3": [4.42, 1.13, 8.62], "O4": [11.68, 0.71, 3.46], "O5": [8.88, 2.9, -0.3], "O6": [1.23, 11.81, 10.19], "O7": [3.0, 3.74, 3.3], "O8": [2.15, 9.4, 5.01], "O9": [9.16, 2.16, 5.66], "O10": [8.47, 10.74, 4.76], "O11": [7.64, 7.24, 1.96], "O12": [4.98, 7.55, 0.39], "O13": [8.04, 4.28, 8.83], "O14": [4.86, 3.92, 7.53], "O15": [8.66, 6.51, 5.47], "O16": [3.49, 5.86, 12.77], "O17": [0.85, 2.41, 6.83], "O18": [4.83, 4.09, 11.11], "O19": [11.3, 9.47, 8.98], "O20": [5.01, 6.1, 3.46], "O21": [5.11, 1.3, 1.24], "O22": [7.23, 9.46, 10.69], "O23": [4.6, -0.33, 10.94], "O24": [2.34, 4.78, 6.67], "O25": [6.36, 1.34, 4.34], "O26": [8.98, 1.95, 2.37], "O27": [11.36, -3.45, 5.2], "O28": [9.47, 0.13, 8.79], "O29": [1.27, 5.85, 9.19], "O30": [10.18, 9.02, 3.08], "O31": [7.47, 10.83, 1.96], "O32": [4.38, 6.94, 6.11], "O33": [2.37, 1.24, 0.44], "O34": [9.74, 6.92, 9.36], "O35": [5.02, 9.41, 8.68], "O36": [10.98, -0.19, 6.25], "O37": [11.0, 2.53, 9.35], "O38": [3.23, 0.76, 3.18], "O39": [2.44, 7.26, 3.02], "O40": [6.64, 6.77, 8.23], "O41": [6.85, 1.7, 10.5], "O42": [1.17, 6.44, 0.11], "O43": [11.4, 6.46, 3.01], "O44": [8.24, 9.14, 7.31], "O45": [4.02, 2.17, 5.59], "O46": [4.13, 6.34, 9.62], "O47": [10.5, 8.8, 11.59], "O48": [11.62, 3.65, 3.72], "O49": [10.12, 5.8, 12.34], "O50": [1.66, 9.56, 1.69], "O51": [8.98, 4.79, 3.36], "O52": [2.45, 3.23, 9.67], "O53": [2.2, -0.04, 7.03], "O54": [4.93, 9.97, 5.59], "O55": [4.92, 9.47, 2.63], "O56": [7.24, 1.13, 7.72], "O57": [1.97, 8.42, 8.15], "O58": [10.48, 4.89, 6.88], "O59": [6.31, 4.12, 5.04], "O60": [6.84, 8.33, 4.67], "O61": [0.95, 3.95, 12.55], "O62": [1.82, 8.77, -0.97], "O63": [6.85, 6.02, 11.0], "Y64": [6.01, 2.39, 6.48], "Y65": [12.11, 10.28, 11.99], "Y66": [0.63, 9.45, 6.77], "Y67": [9.24, 9.2, 9.6], "Y68": [9.89, -0.1, 2.38], "Y69": [11.25, 1.9, 5.21], "Y70": [2.97, 6.59, 7.81], "Y71": [7.95, 2.93, 3.99], "Y72": [4.27, 2.02, 10.8], "Y73": [4.12, 8.07, 4.18], "Y74": [10.21, 3.65, 1.7], "Y75": [6.04, 11.23, 9.72], "Y76": [6.54, 8.94, 1.12], "Y77": [1.57, 5.32, 2.31], "Y78": [12.02, 4.1, 8.07], "Y79": [7.13, 6.16, 3.88], "Y80": [2.92, 10.37, 9.27], "Y81": [4.12, 4.8, 5.22], "Y82": [8.73, 6.05, 7.61], "Y83": [3.48, 10.9, 1.71], "Y84": [4.79, 2.4, 3.14], "Y85": [0.05, 0.7, 8.11], "Y86": [0.46, 7.74, 9.99], "Y87": [3.21, 11.25, 5.59], "Y88": [0.73, 8.62, 3.51], "Y89": [3.0, 2.51, 7.56], "Y90": [2.8, 7.74, 0.74], "Y91": [7.24, 1.73, 0.84], "Y92": [6.44, 10.56, 4.01], "Y93": [8.85, 5.36, 10.76], "Y94": [1.61, 2.08, 2.36], "Y95": [0.57, 1.98, -0.86], "Y96": [9.12, 8.68, 5.16], "Y97": [9.82, 7.26, 1.63], "Y98": [5.84, 4.81, 9.26], "Y99": [2.65, 5.15, 10.88], "Y100": [10.55, 5.49, 4.78], "Y101": [6.04, 8.44, 6.84], "Y102": [8.75, 2.23, 9.43], "Y103": [8.59, 11.41, 6.92], "Y104": [5.78, 7.83, 10.08], "Lu105": [5.59, 5.66, 12.82]}}, "gap_in_hse06_ev": 5.1, "gap_in_r2scan_ev": 4.08, "levels": [{"charges": "+1/0", "above_valence_edge_in_hse06_ev": 0.96, "below_conduction_edge_in_hse06_ev": 4.14, "above_valence_edge_in_r2scan_ev": 0.24, "notes_on_hse06": ["Here a carrier lies mainly on the film's atoms beyond the defect's first neighbours at charge +1, in a trap that the film has anyway or that the defect made."]}, {"charges": "0/−1", "above_valence_edge_in_hse06_ev": 4.67, "below_conduction_edge_in_hse06_ev": 0.44, "above_valence_edge_in_r2scan_ev": 3.85, "notes_on_hse06": ["Here a carrier lies mainly on the film's atoms beyond the defect's first neighbours at charge −1, in a trap that the film has anyway or that the defect made."]}], "states_in_hse06": [{"charge": "+1", "unpaired_electrons": 1, "carriers": "some trapped elsewhere in the film", "lowest_of_the_charges_tried_at_fermi_levels": "below 0.96 eV", "formation_energy_in_r2scan_ev": -0.03, "correction_included_in_hse06_ev": 0.15, "bonds_of_the_added_Lu": "O at 2.16, O at 2.17, O at 2.22, O at 2.30, O at 2.37, O at 2.71 Å", "atoms_with_most_spin": [{"atom": "O42", "spin": 0.68, "from_the_added_atom_angstrom": 4.2, "bonds": "Y at 2.24, Y at 2.34, Y at 2.36, Y at 2.76 Å"}, {"atom": "O16", "spin": 0.3, "from_the_added_atom_angstrom": 2.2, "bonds": "Lu at 2.16, Y at 2.20, Y at 2.21, Y at 2.32 Å"}], "other_minima": [{"uncorrected_energy_over_this_in_hse06_ev": 0.56, "unpaired_electrons": 1}], "unpaired_electrons_tried_in_either_method": [1], "starts": {"HSE06": 3, "r²SCAN": 8}, "largest_force_ev_per_angstrom": 0.014, "relaxed_positions_of_atoms_that_moved_over_0.15_angstrom": {"O42": [1.32, 6.29, 0.31], "Y86": [0.4, 7.81, 9.82]}}, {"charge": "0", "unpaired_electrons": 0, "lowest_of_the_charges_tried_at_fermi_levels": "above 0.96 eV and below 4.67 eV", "formation_energy_in_r2scan_ev": 0.21, "bonds_of_the_added_Lu": "O at 2.07, O at 2.19, O at 2.24, O at 2.32, O at 2.41, O at 2.72 Å", "unpaired_electrons_tried_in_either_method": [0], "starts": {"HSE06": 1, "r²SCAN": 8}, "largest_force_ev_per_angstrom": 0.007}, {"charge": "−1", "unpaired_electrons": 1, "carriers": "some trapped elsewhere in the film", "lowest_of_the_charges_tried_at_fermi_levels": "above 4.67 eV", "formation_energy_in_r2scan_ev": 4.06, "correction_included_in_hse06_ev": 0.03, "bonds_of_the_added_Lu": "O at 2.08, O at 2.21, O at 2.26, O at 2.35, O at 2.38, O at 2.61 Å", "atoms_with_most_spin": [{"atom": "Y77", "spin": 0.17, "from_the_added_atom_angstrom": 4.0, "bonds": "O at 2.19, O at 2.22, O at 2.30, O at 2.31, O at 2.48, O at 2.65, O at 2.77 Å"}, {"atom": "Y81", "spin": 0.16, "from_the_added_atom_angstrom": 4.4, "bonds": "O at 2.27, O at 2.35, O at 2.35, O at 2.40, O at 2.42, O at 2.70, O at 2.79 Å"}, {"atom": "O39", "spin": 0.11, "from_the_added_atom_angstrom": 4.0, "bonds": "Y at 2.18, Y at 2.21, Y at 2.22, Y at 2.22 Å"}], "unpaired_electrons_tried_in_either_method": [1], "starts": {"HSE06": 2, "r²SCAN": 8}, "largest_force_ev_per_angstrom": 0.015, "relaxed_positions_of_atoms_that_moved_over_0.15_angstrom": {"O3": [4.36, 1.05, 8.74], "O14": [4.97, 3.76, 7.65], "O24": [2.49, 4.64, 6.86], "O39": [2.48, 7.41, 2.84], "Y77": [1.69, 5.37, 2.49]}}]}